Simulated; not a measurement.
{"formula": "Ca8N", "space_group": "Fm-3m", "property": "relaxed structure and formation energy", "method": {"name": "r²SCAN", "program": "dft", "known_error": "On alloys and other crystals with few anions or none in our tests, it missed measured formation enthalpies by 0.05 eV per atom and volumes by 1.5% on average. Its competing phases and elements may have used any of our builds. Put on one zero, their energies agreed within 0.13 meV per atom in nine of ten, but about one magnetic run in fifty ended in another state."}, "notes": ["A learned potential took the relaxation's first steps, and DFT finished it. No distortion of lower symmetry was looked for, except any that an order of spins or orbitals brings, so the crystal may be unstable against one.", "The hull is built from a list of measured and predicted phases of these elements, in the same method. Most of those were relaxed by a learned potential and then loosely by DFT, which in a few left the potential's cell as it was.", "The states at the Fermi level are averaged over about 0.1 eV.", "A label such as Ca1 counts that element's sites, in the structure's order.", "The formation energy is relative to fcc Ca and N₂ molecules.", "Our list of phases has no other structure of this formula, so none was compared."], "caution": "Some of these results are doubtful; see the notes after them.", "values": {"formation_energy_eV_per_atom": -0.248, "energy_above_hull_meV_per_atom": 51, "cohesive_energy_eV_per_atom": 2.63, "band_gap_eV": 0.0, "states_at_fermi_level_per_eV_per_atom": 0.73, "unenhanced_sommerfeld_coefficient_mJ_per_K2_per_mol_of_atoms": 1.71, "density_g_per_cm3": 1.73, "volume_Å3_per_atom": 35.7, "magnetic_order": "ferromagnetic", "kind_of_order_is_decided_in_this_method": true, "net_moment_μB_per_formula_unit": 0.91, "dimensions_of_bonding": 3, "is_polar": false, "nearest_neighbours_Å": {"Ca–N": 2.49, "Ca–Ca": 3.52}, "neighbours": {"Ca1": "12 Ca at 3.85 Å [cuboctahedron]", "Ca2": "1 N at 2.49 Å and 8 Ca (4 at 3.52 and 4 at 3.85 Å)", "N": "6 Ca at 2.49 Å [NCa₆ octahedron]"}, "lowest_mixture_of_other_formulas": [{"formula": "Ca", "share_of_atoms": 0.667}, {"formula": "Ca2N", "space_group": "R-3m", "share_of_atoms": 0.333, "formation_energy_eV_per_atom": -0.897, "structure_is_from": "the Materials Project"}], "energy_above_that_mixture_meV_per_atom": 51}, "structure": {"cell": {"a": 10.872}, "sites": [["Ca", "8c", 0.25, 0.25, 0.25], ["Ca", "24e", 0.2289, 0, 0], ["N", "4a", 0, 0, 0]], "relaxed_in": "r²SCAN", "before_relaxation": {"source": "a calculated one, made by putting other elements into a structure from the Materials Project or the Crystallography Open Database and relaxing it with the learned potential PET-OMat", "space_group": "I4/mmm", "cell": {"a": 8.374, "c": 9.198}, "sites": [["Ca", "4d", 0, 0.5, 0.25], ["Ca", "4e", 0, 0, 0.2651], ["Ca", "8h", 0.2118, 0.2118, 0], ["N", "2a", 0, 0, 0]]}}, "notes_on_the_results": {"notes": ["The crystal's relaxation moved far from the starting structure.", "The crystal's relaxation began in space group I4/mmm with 9 atoms in the primitive cell, and ended within 0.03 Å of the higher symmetry of space group Fm-3m.", "DFT often gives a metal weak moments that the real one lacks, so this one's may not be real."]}, "run_times": {"relaxation_and_ground_state": ["The learned potential PET-MAD, first guess at the structure, which DFT may not use (9 atoms): 12 s on 4 vCPUs (AMD EPYC).", "r²SCAN single point, 6 runs (9 atoms): from 8 s (5×5×5 k-mesh, light settings) to 63 s (5×5×5 k-mesh, spin-polarised, light settings) on 4 vCPUs (AMD EPYC), summing to 2.3 min.", "r²SCAN single point (18 atoms, 64 k-points, spin-polarised, light settings): 11 s on 16 vCPUs (AMD EPYC).", "r²SCAN relaxation, 6 runs (9 atoms): from 5 s (5×5×5 k-mesh, 2 steps) to 26 s (5×5×5 k-mesh, spin-polarised, 9 steps) on 16 vCPUs (AMD EPYC), summing to 82 s.", "r²SCAN single point with band energies (9 atoms, 7×7×7 k-mesh, bands at 94 k-points, spin-polarised): 28 s on 16 vCPUs (AMD EPYC).", "Together these used 42 vCPU-minutes."]}}